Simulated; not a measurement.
{"formula": "GdMnO3", "space_group": "Pnma", "property": "the elastic constants, and the bulk, shear and Young's moduli, in HSE06", "method": {"name": "small strains in HSE06, starting from the crystal as relaxed in HSE06", "program": "dft", "run_in": "HSE06", "as_run": ["The DFT code strained the relaxed crystal in HSE06. Its stresses aren't corrected for its coarse k-mesh, since we make no such correction for a magnetic insulator."], "in_general": "The crystal is relaxed in HSE06, with D3 dispersion if its ground state is in HSE06+D3 or has layers, chains or molecules, and strained slightly along each independent direction, in its magnetic order. Each cell's atoms are relaxed on a coarse k-mesh, and r²SCAN's change of stress on a fine one corrects for that, except in magnetic, correlated or nearly gapless insulators. The moduli are Hill's means at 0 K. The DFT code relaxes the crystal and each strained cell's atoms, and gives the stresses. Our own scripts combine them and fit the constants."}, "notes": ["The DFT code strained the relaxed crystal in HSE06. Its stresses aren't corrected for its coarse k-mesh, since we make no such correction for a magnetic insulator."], "values": {"bulk_modulus_in_HSE06_in_GPa": 162, "shear_modulus_in_HSE06_in_GPa": 79, "Young's_modulus_in_HSE06_in_GPa": 204}, "structure": {"cell": {"a": 5.904, "b": 7.389, "c": 5.329}, "sites": [["Gd", "4c", 0.0828, 0.25, 0.484], ["Mn", "4a", 0, 0, 0], ["O", "4c", 0.4664, 0.25, 0.6056], ["O", "8d", 0.1708, 0.5508, 0.7072]], "relaxed_in": "HSE06", "starting_structure": "a measured one from the Crystallography Open Database"}, "notes_on_the_results": {"notes": ["Elastic constants in GPa (atoms relaxed under strains of about 1%, x along a and y in the plane of a and b): C₁₁ = 201, C₁₂ = 137, C₁₃ = 97.4, C₂₂ = 314, C₂₃ = 124, C₃₃ = 264, C₄₄ = 93.0, C₅₅ = 75.5, C₆₆ = 96.6.", "A polycrystal, by Hill's mean: bulk modulus 162 GPa, shear modulus 79.1 GPa, Young's modulus 204 GPa, Poisson's ratio 0.29."]}, "run_times": {"this_calculation": ["HSE06 relaxation in a fixed cell for the elastic constants, 7 runs (20 atoms, 32 k-points, spin-polarised): from 74 s (2 steps) to 3.9 min (5 steps) on 16 vCPUs, summing to 14 min."]}}